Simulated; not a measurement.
{"formula": "Ba4YFe3O12", "space_group": "P-1", "property": "magnetic ground state among collinear orders", "method": {"name": "r²SCAN+U (U = 2.5 eV on Fe)", "program": "dft", "known_error": "On oxides and halides with a U in our tests, it told rightly whether a magnet has a net moment or is an antiferromagnet in 158 of 184, missed measured ordered moments by 0.3 μB on average, and gave an order to 10 of 11 that really have none. Its competing phases and elements may have used any of our builds. Put on one zero, their energies agreed within 0.13 meV per atom in nine of ten, but about one magnetic run in fifty ended in another state."}, "notes": ["The moments are spins alone, and a site's is that within a sphere whose radius is about 0.4 of its atom's shortest bond.", "A label such as Fe1 counts that element's sites, in the structure's order.", "In our tests on oxides, the gap in r²SCAN with a U missed measured ones by 0.5 eV on average, and was about as often too wide as too narrow."], "caution": "Some of these results are doubtful; see the notes after them.", "values": {"magnetic_order": "antiferromagnetic", "kind_of_order_is_decided_in_this_method": true, "net_moment_μB_per_formula_unit": 0.0, "site_moments_μB": {"Fe1": [2.61, -2.61], "Fe2": [3.17, -3.17], "O3": [0.05, -0.05], "O2": [0.2, -0.2], "O4": [0.05, -0.05]}, "list_of_orders": [{"order": "the ground state's order (spins opposed in all of the Fe–Fe pairs at 2.62 Å, half at 5.50 Å and all at 5.57 Å)", "energy_meV_per_magnetic_atom": -40}, {"order": "spins opposed in all of the Fe–Fe pairs at 2.62 Å, all at 5.50 Å and none at 5.57 Å", "energy_meV_per_magnetic_atom": -39}, {"order": "spins opposed in all of the Fe–Fe pairs at 2.62 Å, all at 5.50 Å and all at 5.57 Å", "energy_meV_per_magnetic_atom": -38}, {"order": "spins opposed in all of the Fe–Fe pairs at 2.62 Å, none at 5.50 Å and all at 5.57 Å", "energy_meV_per_magnetic_atom": -38}, {"order": "parallel spins", "energy_meV_per_magnetic_atom": 0}]}, "structure": {"cell": {"a": 5.772, "b": 5.874, "c": 10.045, "alpha": 74.78, "beta": 89.45, "gamma": 60.61}, "sites": [["Ba", "2i", 0.1331, 0.7341, 0.3931], ["Ba", "2i", 0.2936, 0.4172, 0.8506], ["Y", "1a", 0, 0, 0], ["Fe", "1f", 0.5, 0, 0.5], ["Fe", "2i", 0.3938, 0.2045, 0.228], ["O", "2i", 0.177, 0.2074, 0.3784], ["O", "2i", 0.1942, 0.5941, 0.1536], ["O", "2i", 0.2052, 0.1207, 0.128], ["O", "2i", 0.3434, 0.8691, 0.8802], ["O", "2i", 0.3816, 0.2383, 0.6077], ["O", "2i", 0.3898, 0.7885, 0.6267]], "relaxed_in": "r²SCAN+U (U = 2.5 eV on Fe)", "starting_structure": "a guess, made by putting other elements into another crystal's structure, and relaxing or resizing it with learned potentials"}, "ground_state": {"method": "r²SCAN+U", "program": "dft", "energy_above_hull_meV_per_atom": 9}, "notes_on_the_results": {"notes": ["By their coarse meshes of k-points, the list's energies can be several meV off.", "The crystal's relaxation began in space group R-3m with 20 atoms in the primitive cell, and didn't keep that symmetry.", "Spins are opposed in all of the Fe1–Fe2 pairs at 2.62 Å. The spins form alternating (101) layers, 1.0 to 1.6 Å apart.", "This is the lowest state found from 20 collinear starts. The list's distances and energies, per Fe, are from rougher runs with fewer k-points, on the structure relaxed from parallel spins. With the two compared states relaxed and with the full k-points, this state lies 41 meV per Fe below parallel spins. In rougher runs, whose k-points may differ, another magnetic order lies only 1.7 meV per Fe above the one that is given, and has a gap in r²SCAN+U that is about 0.4 eV wider. The list leaves out further states, from −37 up.", "The electrons with a U may settle in several states, and this is the lowest that a search found in this cell."]}}